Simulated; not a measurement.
{"material": "amorphous Zn₇₂In₂₈ oxide", "family": "amorphous oxide semiconductors", "design": {"base": "Zn", "second": "In", "second_percent": 28, "third": null, "third_percent": 0, "fourth": null, "fourth_percent": 0}, "nominal_atomic_percent": {"In": 13.08, "O": 53.27, "Zn": 33.64}, "method": "The learned potential PET-MAD-S 1.6 cooled 6 melts of about 100 atoms (starting temperature 2600 to 3400 K) at 57 to 210 K/ps, with its pressure corrected to DFT's, to 45% of their starting temperature, and then to 300 K in a few ps. r²SCAN+rVV10 then relaxed each glass's atoms and volume at 0 K. Springs kept the hot anions from pairing. So fast a quench leaves more disorder than a real glass has, and the composition may really crystallise or unmix. VASP then calculated the cells in r²SCAN+rVV10 at one k-point, without spin. A cell counts as relaxed if no force is over 0.15 eV/Å. A learned potential proposes how the ions follow a strain or a field, and directions in which it slides are pinned. That can leave one cell's modulus a fifth too high. The moduli are Voigt's averages, an upper bound. Neighbours are counted within 1.32 times the cation's usual distance to its three nearest anions, and their means are over the cations. The mean bond length averages each kind of bond's median. The formation energy is from the elements' crystals and molecules, whose runs had their own cutoff and k-meshes, with no correction. The electrons' responses are plain r²SCAN's. ε∞ is from our DFT code, by perturbation theory on a 3×3×3 mesh, with the cells as VASP had relaxed them. The ions' part of κ is VASP's, with Born charges from a finite field at one k-point. The spectrum is VASP's, of independent electrons on a 3×3×3 mesh, with the empty bands raised by HSE06's shift. Tauc's line is fitted where α is 30,000 to 200,000 per cm, and no gap is given where it ends well below the cells' lowest transitions. The index is at 633 nm, from our DFT code's ε∞, with that spectrum's dispersion.", "check_against_measurements": {"summary": "Against measurements on dense films and bulk glasses of oxides and oxynitrides, this method's mean error, and its root-mean-square error in a change, were: density 1% low and 5% (45 cases); Young's modulus 18% low and 21% (29 cases); index 1% high and 3% (34 cases); dielectric constant κ 3% low and 37% (76 cases); Tauc gap 13% low and 23% (31 cases, and 1 with no value). Over amorphous materials of all sorts, they were 1% high and 2% for 50 bond lengths, and 1% high and 13% for 53 coordination numbers. No formation energy or thermal conductivity was compared. Those cases had ε∞ from VASP's finite field at one k-point, so the index and κ with our DFT code's ε∞ haven't been compared with measurements.", "properties": {"density": {"bar": "met", "least_change_taken_as_resolved": "12%"}, "Young's modulus": {"bar": "missed, with an error in a change of 21% (23% among films), against a bar of 11% and 64% for predicting no change", "least_change_taken_as_resolved": "26%"}, "refractive index": {"bar": "missed, with an error in a change of 4.1% among films, against a bar of 3.5% and 19% for predicting no change", "least_change_taken_as_resolved": "7%"}, "dielectric constant κ": {"bar": "missed, with an error in a change of 37% (45% among films), against a bar of 15% and 90% for predicting no change", "least_change_taken_as_resolved": "57%"}, "mean bond length": {"bar": "missed, with an error in a change of 2.7% among films, against a bar of 2% and 22% for predicting no change", "least_change_taken_as_resolved": "4%"}, "mean coordination number": {"bar": "missed, with an error in a change of 13% (15% among films), against a bar of 10% and 69% for predicting no change", "least_change_taken_as_resolved": "17%"}}}, "density_g_per_cm3": {"mean": 6.027, "standard_error": 0.053, "cells": 6}, "youngs_modulus_gpa": {"mean": 99.724, "standard_error": 2.926, "cells": 6}, "refractive_index": {"mean": 2.236, "standard_error": 0.009, "cells": 4}, "static_dielectric_constant": {"mean": 14.293, "standard_error": 0.426, "cells": 4}, "mean_coordination": {"mean": 4.514, "standard_error": 0.02, "cells": 6}, "mean_bond_length_angstrom": {"mean": 2.041, "standard_error": 0.002, "cells": 6}, "formation_energy_ev_per_atom": {"mean": -1.607, "standard_error": 0.004, "cells": 6}, "reuss_lower_bound_on_youngs_modulus_gpa": 94.454, "neighbours": {"In": {"O": {"number": 5.423, "median_distance_angstrom": 2.157}}, "O": {"In": {"number": 1.326, "median_distance_angstrom": 2.157}, "Zn": {"number": 2.636, "median_distance_angstrom": 1.983}}, "Zn": {"O": {"number": 4.163, "median_distance_angstrom": 1.983}}}, "notes_on_the_results": {"remarks": ["1 of the 6 melts showed Bragg peaks at first, and ended amorphous only when cooled again, faster.", "HSE06's highest filled and lowest empty levels at Γ, which may be a defect's, lie 1.99, 2.10, 2.13, 2.04 eV apart in the cells. It puts the six levels on each side of the gap 1.20 eV further apart, on average, than r²SCAN does.", "No Tauc gap is given, since the fitted line ends below the cells' lowest transitions.", "The cells' own indices are 2.242, 2.211, 2.256, 2.234, and those cells' mean density is 6.039 g/cm³."]}, "run_times": ["melt and quench on the learned potential PET-MAD-S 1.6, 2 runs (103 atoms): 2,252 to 2,582 s each on 16 vCPUs (Intel Xeon).", "r²SCAN response to a field in our DFT code, 4 runs (96 to 105 atoms): 32 to 37 s each on one H100."]}